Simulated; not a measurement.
{"formula": "Nb2PtGa", "space_group": "Pmmm", "property": "optical response and colour of a metal", "method": {"name": "r²SCAN", "program": "our DFT code", "known_error": "In our tests on 21 metals, its reflectance near 633 nm missed the measured one by 4 percentage points in the median, but by 19 to 28 in copper, TiN and AuAl₂, and in an earlier test by 38 in VN."}, "notes": ["The spectrum is that of independent particles, without local fields or spin–orbit coupling. The free electrons' damping isn't calculated, but taken as 0.1 eV. The transitions between bands are smeared by 0.1 eV, and their lifetimes, which would smooth peaks and dips, are left out.", "A reflectance is a flat surface's at normal incidence, and the colour is that of its mirror reflection in daylight. They and ε are means over polarisations. The film is free-standing and has that mean ε, and the sunlight is AM1.5G. The sphere is far smaller than the wavelength, and a value for a range is a mean over photon energy.", "The lowest plasmon is taken as the first energy at which ε₁ rises through zero with an ε₂ under 2, or under 5 if that zero is sharp. The strongest peak of energy loss can lie far higher. Over 8 eV ε₁ often grazes zero, so the plasmon can be many eV wide, and another zero could have counted. Its energy hasn't been tested against measurement."], "values": {"unscreened_plasma_energy_of_free_electrons_eV": 5.33, "least_unscreened_plasma_energy_over_polarisations_eV": 3.88, "polarisation_of_plasmon_and_onset": "along c", "lowest_plasmon_eV": 16.27, "interband_onset_eV": null, "reflectance_percent": {"450 nm": 56, "550 nm": 56, "633 nm": 55, "650 nm": 55}, "permittivity_at_633_nm": {"ε1": 4.7, "ε2": 26}, "interband_ε2": {"0.5 eV": 74, "0.75 eV": 38, "1 eV": 30, "1.25 eV": 23, "1.5 eV": 23, "2 eV": 26, "3 eV": 20, "5 eV": 11}, "colour_CIELAB": {"L*": 80, "a*": -1, "b*": 0, "C*": 1}, "sunlight_absorbed_by_an_opaque_piece_percent": 40, "daylight_through_a_10_nm_film_percent": 17, "width_of_hyperbolic_range_eV": 0.0, "absorption_of_a_small_sphere_in_water_um2_per_um3": {"400 to 700 nm": 11, "700 to 1350 nm": 5.2}, "mean_interband_ε2_from_800_to_2500_nm": 34}, "structure": {"cell": {"a": 2.825, "b": 4.129, "c": 5.563}, "sites": [["Nb", "2q", 0, 0, 0.2532], ["Pt", "1f", 0.5, 0.5, 0], ["Ga", "1h", 0.5, 0.5, 0.5]], "relaxed_in": "r²SCAN", "starting_structure": "a calculated one from the Alexandria database"}, "ground_state": {"method": "r²SCAN", "program": "our DFT code", "energy_above_hull_meV_per_atom": 81, "magnetic_order": "none"}, "repeats": [{"of": "a metal's optical spectrum", "report": ["Where the record gives no value, any figure that this repeat has for it isn't a value either.", "Optical spectrum by independent particles, in VASP with r²SCAN, on the structure that r²SCAN relaxed in our DFT code, without local fields or spin–orbit coupling. It takes from our DFT code what the highest bands add to ε₁. The free electrons' damping isn't calculated, but taken as 0.1 eV. VASP smears the transitions by 0.24 eV, against 0.1 in our DFT code, so more of the lowest ones' absorption can show at 0.5 eV.", "The free electrons' plasma energy is 5.33 eV (5.8 along a, 3.9 along b and 6.1 along c). The plasmon is given for light polarised along c, where the crystal conducts best. That polarisation's ε₁ first rises through zero at 1.57 eV, but with an ε₂ of 28 that is too damped to count as a plasmon. The lowest zero that is sharp, or has little loss, is the plasmon at 16.23 eV.", "The transitions between bands give a mean ε₂ of 68 at 0.5 eV, 31 at 1 eV, 26 at 2 eV, 19 at 3 eV and 11 at 5 eV. For light polarised along c, their ε₂ is already over 1 at 0.3 eV, the lowest energy that is looked at, so no onset is given. A clear window, in which it stays under 1 just above the plasmon, is looked for only where the plasmon lies under 5 eV.", "At 633 nm (1.96 eV) the mean ε is 4.5 + 26i, which carries no surface plasmon at this wavelength, so that the quality −ε₁/ε₂ counts as 0, and a flat surface reflects 55%, as a mean over polarisations. By axis it reflects 52% along a, 57% along b and 58% along c, a contrast of 6 points.", "It reflects 56% at 450 nm, 56% at 550 nm and 55% at 650 nm. In daylight that is a lightness L* of 80, with a* = −1 (red is positive and green negative) and b* = 0 (yellow is positive and blue negative), for a chroma of 1.", "An opaque piece absorbs 40% of sunlight (AM1.5G), and a free film 10 nm thick, with its ε averaged over directions, would pass 17% of daylight.", "A sphere of it in water, far smaller than the wavelength, has a cross-section for absorption, in μm² for each μm³, of 11 from 400 to 700 nm and 5.1 from 700 to 1350 nm, as means over photon energy. It has no strong, clear peak between 0.5 and 5 eV, but rises to 43 by 5 eV. The sphere's plasmon needs ε₁ near −3.5 and a small ε₂.", "From 800 to 2500 nm the transitions between bands give a mean ε₂ of 36. Within that range their ε₂ is 68 at 0.5 eV, 44 at 0.75 eV, 31 at 1 eV, 25 at 1.25 eV and 23 at 1.5 eV.", "From 4.51 eV to 6.98 eV, ε₁ is negative for one polarisation and positive for another, and that is the widest of several such stretches. But to count as hyperbolic it has to be larger in size than ε₂ in both, and no such range is 0.05 eV wide. Within that stretch it comes nearest at 6.16 eV, where ε is −4.8 + 8.5i along a, 2.6 + 8.2i along b and −3.7 + 11i along c.", "These values are from the mean of the spectra on several k-meshes, whose plasma energies are 5.3, 5.3 and 5.3 eV."]}], "notes_on_the_results": {"notes": ["The free electrons' plasma energy is 5.33 eV (5.9 along a, 3.9 along b and 6.0 along c). The plasmon is given for light polarised along c, where the crystal conducts best. That polarisation's ε₁ first rises through zero at 1.47 eV, but with an ε₂ of 28 that is too damped to count as a plasmon. The lowest zero that is sharp, or has little loss, is the plasmon at 16.27 eV.", "For light polarised along c, the ε₂ of the transitions between bands is already over 1 at 0.3 eV, the lowest energy that is looked at, so no onset is given. A clear window, in which it stays under 1 just above the plasmon, is looked for only where the plasmon lies under 5 eV.", "At 633 nm, depending on the polarisation, it reflects 52% along a, 56% along b and 58% along c, a contrast of 6 points.", "The absorption of a small sphere of it in water has no strong, clear peak between 0.5 and 5 eV, but rises to 43 μm² per μm³ by 5 eV. The sphere's plasmon needs ε₁ near −3.5 and a small ε₂.", "From 4.53 eV to 7.04 eV, ε₁ is negative for one polarisation and positive for another, and that is the widest of several such stretches. But to count as hyperbolic it has to be larger in size than ε₂ in both, and no such range is 0.05 eV wide. Within that stretch it comes nearest at 6.20 eV, where ε is −4.2 + 8.2i along a, 3.2 + 8.3i along b and −3.4 + 11i along c."]}, "run_times": {"this_property": ["Our DFT code, r²SCAN single point with independent-particle optics (4 atoms, 924 k-points, 462-point k-mesh for the optics, 66 bands, k·p interpolation between the k-points): 70 s on 4 vCPUs (Intel Xeon)."]}}